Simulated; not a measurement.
{"formula": "Mg10FeO11", "space_group": "P-1", "property": "Bader charges", "method": {"name": "r²SCAN+U (U = 2.5 eV on Fe), with Bader's analysis of the density", "program": "our DFT code", "known_error": "In our tests on over 100 crystals, our DFT code's and VASP's mean charges of an element differed by 0.01 e in the median, and by about 0.3 e at most, in perchlorates, where our DFT code's match a calculation with all the electrons."}, "notes": ["Sites are numbered by element in the order of the structure's list, and are given only where an element's atoms differ by 0.05 e or more.", "A Bader charge is not an oxidation state: in a salt it's usually smaller, and in an alloy it also counts how the atoms share the space.", "Our own script averages the atoms' charges, and gives any maximum of the density on a bond between two like atoms of a non-metal or metalloid to those atoms.", "The remaining notes are on the crystal's structure and ground state.", "In our tests on oxides, the gap in r²SCAN with a U missed measured ones by 0.5 eV on average, and was about as often too wide as too narrow.", "r²SCAN+U can choose the wrong magnetic order, or give one to a crystal that really has none."], "caution": "The crystal's structure or ground state is in some doubt; see the notes after the results.", "structure": {"cell": {"a": 5.175, "b": 6.688, "c": 6.64, "alpha": 107.59, "beta": 104.72, "gamma": 97.42}, "sites": [["Mg", "2i", 0.0914, 0.8166, 0.3627], ["Mg", "2i", 0.1795, 0.6337, 0.7274], ["Mg", "2i", 0.2732, 0.4517, 0.0903], ["Mg", "2i", 0.3663, 0.2734, 0.4557], ["Mg", "2i", 0.4576, 0.0916, 0.8194], ["Fe", "1a", 0, 0, 0], ["O", "1f", 0.5, 0, 0.5], ["O", "2i", 0.0439, 0.9091, 0.6811], ["O", "2i", 0.1398, 0.7204, 0.0474], ["O", "2i", 0.2268, 0.544, 0.4089], ["O", "2i", 0.3167, 0.3613, 0.7717], ["O", "2i", 0.4219, 0.1867, 0.1406]], "relaxed_in": "r²SCAN+U (U = 2.5 eV on Fe)", "starting_structure": "a calculated one from the Alexandria database"}, "values": {"mean_charges_e": {"Mg": 1.74, "Fe": 1.39, "O": -1.71}, "charges_of_unlike_sites_e": {"O1": -1.74, "O2": -1.68, "O3": -1.69, "O4": -1.74, "O5": -1.74, "O6": -1.69}, "mean_basin_volumes_Å3": {"Mg": 4.5, "Fe": 9.1, "O": 13.9}}, "ground_state": {"method": "r²SCAN+U", "program": "our DFT code", "energy_above_hull_meV_per_atom": 6, "magnetic_order": "ferromagnetic", "kind_of_order_is_decided_in_this_method": false}, "notes_on_the_results": {"notes": ["The remaining notes are on the crystal's structure and ground state.", "The lowest calculated mixture of competing phases rests on the fitted energy of Fe, with which that metal's compounds are usually off by 0.1 eV for each of its atoms, and seldom by over 0.3. Alloys and other metal-rich compounds of Fe are left out in r²SCAN+U, and one of them might lower the mixture.", "The magnetic order is undecided, since the lowest states are too close to rank with confidence."]}, "run_times": {"this_property": ["Our DFT code, r²SCAN+U single point with Bader charges (22 atoms, 210 k-points, spin-polarised): 55 s on 16 vCPUs (AMD EPYC)."]}}